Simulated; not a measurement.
{"material": "amorphous SiO₂/largely crystalline HfO₂ with an oxide layer of 50% In and 50% Zr", "family": "dipole layers between amorphous silica and largely crystalline hafnia", "design": {"dopant": "Zr", "codopant": "In", "share": 50}, "added_cations_1e14_per_cm2": {"In": 3.63, "Zr": 3.63}, "method": "Learned potentials made this structure. NEP89 quenched the two films, and PET-MAD relaxed them, and then, with every mass set to 25 u, melted the middle of the stack at 5000 K, held it at 3200 K for 4.5 ps, cooled it to 1400 K in 9 ps and then to 100 K, and relaxed it. r²SCAN at 500 eV (PAW, Γ point, dipole correction) then relaxed it for up to 12 steps, towards 0.12 eV/Å. Atoms tagged 0 stayed where the potentials put them, and those tagged 2 moved as one body. The undoped stacks' and crystalline oxides' values were calculated beforehand in the DFT code, with the same PAW files. A threshold shift is the vacuum step of a blank, which is the same stack with a layer of HfO₂, less this stack's.", "check_against_measurements": "This method missed its check: for six elements, differences between mean shifts were 0.32 V off, where 0.25 was allowed and predicting no change gives 0.44. That supports a large change's direction, and not its size. The other quantities are unchecked. No measured shift was compared for In. No measured shift was compared for Zr.", "limits": "There is no silicon channel, gate metal or fixed charge, and the layer was put at the interface by hand. The potentials have no explicit long-range electrostatics. PET-MAD's energies favour large dipoles more than r²SCAN's do, so it probably exaggerates differences between layers. The slab's free faces can set its gap. The melt's height is fixed by an assumed volume for each oxide, which the added thickness mostly repeats.", "note": "This is one small glass. Its step scatters from glass to glass by 0.6 to 1.2 V, depending on the layer, so only the mean of many is a prediction. A state's shares are as the DFT code divides it among the atoms, and another division would give other shares.", "zero_of_the_shifts": "The blank only adds HfO₂ to HfO₂, which should shift nothing, yet its vacuum step lies 0.26 ± 0.05 V from that of the stack with no layer, for an unknown cause. So the zero of these shifts is unsure by about that much, and those from the blank were mostly more negative than the measured ones. This layer's mean shift is negative from the blank and positive from the stack with no layer, so the calculation doesn't show which way it moves a threshold.", "threshold_shift_of_all_cells_V": {"mean": -0.121, "standard_error": 0.066, "cells": 128, "mean_from_the_stack_with_no_layer": 0.144}, "r2SCAN": {"vacuum_step_hafnia_less_silica_eV": -2.095, "slab_gap_eV": 3.677, "highest_filled_state_shares": {"Si": 0.02, "O": 0.95, "Hf": 0.02, "In": 0.01, "Zr": 0.0}, "lowest_empty_state_shares": {"Si": 0.02, "O": 0.56, "Hf": 0.1, "In": 0.26, "Zr": 0.06}, "threshold_shift_V": 0.854, "largest_force_left_eV_per_angstrom": 0.107, "dopants": {"In": {"effective_coordination_number": 4.56, "oxygen_bond_angstrom": 2.098, "share_of_its_oxygens_on_Si": 0.44, "share_of_its_oxygens_on_Hf": 0.56}, "Zr": {"effective_coordination_number": 5.22, "oxygen_bond_angstrom": 2.081, "share_of_its_oxygens_on_Si": 0.24, "share_of_its_oxygens_on_Hf": 0.71}}, "Si_O_Si_bridges": 41, "oxygens_on_one_Si": 14, "O_O_bonds": 0}, "structure_from_the_learned_potentials": {"cell_angstrom": [10.5, 10.5, 29.0], "elements": "Si Si O O O O Si Si O Si Si Si O O Si O O O O O Si Si Si O Si Si O O Si Si O Si O O O O O Si Si O O O O O O O O O O O Si O Si O O O Si O O O Si O O O O O O O O Si Si O O O O O Hf Hf Hf O O O Hf O O O O O Hf O Hf O Hf O O O O Hf O O Hf O Hf Hf Hf O O Hf Hf O Hf O O O O O Hf O O O O O Hf Hf Hf O Hf O Hf O O O O O O Hf O O O O O Hf O Hf In Zr O Zr O O O O In O O Zr O In Zr O O In O O O O", "tags": "1110111010001000001010101001111100010000111001100100101001011110011001011121111112121222212121211222122211121122221211122121211222111122222211211111111111111111111111", "positions_angstrom": [[0.278, 0.326, 11.011], [8.19, 0.998, 9.133], [2.026, 5.761, 9.518], [2.651, 1.291, 7.147], [5.975, 5.864, 16.232], [0.2, 7.365, 13.615], [4.49, 9.361, 13.908], [8.625, 1.405, 6.037], [5.493, 6.653, 11.7], [2.862, 2.906, 7.077], [1.826, 6.92, 8.43], [10.411, 3.842, 5.988], [5.46, 9.114, 12.603], [6.499, 3.457, 7.311], [7.624, 4.631, 7.355], [4.256, 3.054, 6.156], [7.015, 5.874, 6.531], [8.949, 10.359, 5.615], [1.204, 7.588, 18.266], [7.37, 8.236, 5.489], [10.028, 8.856, 13.275], [3.783, 0.12, 7.184], [2.59, 4.29, 9.877], [3.461, 9.398, 6.153], [5.439, 8.193, 11.219], [7.291, 8.768, 8.695], [8.755, 1.414, 7.681], [7.568, 5.865, 13.235], [7.854, 2.593, 15.245], [7.822, 3.809, 10.119], [8.437, 8.611, 13.29], [3.628, 4.381, 12.629], [2.096, 7.242, 5.284], [6.136, 8.044, 7.805], [7.091, 1.838, 5.551], [10.496, 4.456, 12.63], [9.135, 4.276, 6.9], [0.604, 6.722, 5.771], [6.324, 7.329, 6.342], [3.176, 3.6, 8.536], [0.224, 1.711, 11.902], [0.022, 9.472, 11.865], [7.394, 2.277, 9.742], [7.843, 4.937, 8.918], [9.776, 2.42, 5.406], [6.762, 8.284, 10.218], [1.656, 8.325, 9.219], [1.421, 3.504, 6.571], [3.222, 7.095, 7.607], [9.339, 3.603, 10.56], [3.409, 7.758, 6.129], [8.639, 8.682, 7.736], [6.303, 5.409, 12.359], [4.869, 7.239, 5.62], [3.92, 8.576, 10.681], [10.0, 7.893, 5.506], [8.78, 8.806, 6.088], [1.806, 0.05, 10.417], [7.026, 10.352, 8.943], [6.826, 4.353, 11.251], [0.117, 3.323, 11.493], [2.951, 3.115, 13.287], [1.381, 3.451, 10.495], [5.224, 0.85, 6.96], [3.758, 9.966, 8.645], [8.16, 1.071, 14.89], [3.75, 4.337, 11.006], [0.204, 5.249, 5.151], [0.657, 6.54, 7.389], [2.779, 9.371, 9.793], [5.748, 2.313, 6.439], [9.514, 0.476, 9.96], [3.921, 2.415, 19.786], [6.395, 2.554, 20.19], [8.048, 2.445, 23.844], [3.682, 0.576, 18.067], [7.657, 5.909, 17.621], [5.08, 4.254, 19.724], [5.08, 7.714, 19.662], [3.762, 4.258, 18.106], [6.405, 9.368, 20.156], [2.798, 5.949, 23.837], [10.357, 7.756, 19.727], [10.49, 2.447, 23.787], [6.344, 7.839, 17.941], [8.05, 5.943, 23.839], [2.792, 9.448, 23.841], [10.444, 7.7, 21.83], [9.195, 7.696, 23.416], [3.707, 7.838, 17.929], [6.608, 9.444, 22.316], [1.2, 2.475, 20.136], [9.196, 0.694, 23.419], [0.83, 5.883, 20.137], [7.721, 4.191, 22.027], [5.596, 9.327, 15.188], [9.096, 0.72, 18.078], [3.942, 0.696, 23.417], [5.194, 0.694, 21.832], [7.723, 0.692, 22.03], [2.64, 2.365, 18.228], [5.195, 7.694, 21.83], [3.942, 7.697, 23.414], [3.944, 4.196, 23.418], [10.336, 0.726, 19.727], [9.182, 9.488, 19.901], [8.754, 7.313, 18.659], [1.359, 5.949, 22.311], [9.371, 5.494, 13.956], [3.744, 6.054, 19.781], [6.608, 5.943, 22.315], [7.722, 7.696, 22.029], [5.194, 4.195, 21.834], [10.446, 0.696, 21.831], [1.166, 9.471, 20.091], [10.491, 5.948, 23.784], [2.501, 6.005, 18.186], [6.551, 0.699, 18.314], [0.728, 1.916, 15.666], [2.472, 7.7, 22.022], [2.473, 0.699, 22.025], [3.892, 9.394, 19.917], [6.607, 2.442, 22.317], [7.738, 2.413, 18.583], [1.356, 9.449, 22.311], [1.54, 9.505, 16.515], [5.018, 0.616, 19.676], [10.486, 9.449, 23.786], [1.359, 2.448, 22.313], [2.797, 2.448, 23.842], [6.285, 3.987, 17.985], [8.535, 2.865, 16.741], [3.162, 5.95, 16.185], [6.298, 5.934, 20.095], [5.233, 9.444, 23.784], [9.195, 4.193, 23.414], [5.239, 2.444, 23.79], [5.241, 5.948, 23.79], [8.044, 9.445, 23.849], [2.473, 4.198, 22.027], [1.11, 4.127, 18.0], [10.403, 4.071, 19.747], [10.445, 4.194, 21.828], [2.39, 9.474, 18.356], [2.559, 1.687, 14.63], [4.939, 4.103, 16.284], [10.444, 9.915, 14.415], [2.011, 6.632, 14.481], [8.814, 3.586, 14.404], [5.141, 4.637, 13.252], [8.802, 5.71, 16.065], [3.605, 0.165, 13.828], [10.377, 3.788, 16.238], [2.771, 5.716, 13.016], [9.152, 2.382, 20.012], [7.795, 9.409, 18.415], [0.715, 5.273, 15.13], [7.585, 9.64, 14.768], [10.413, 0.088, 16.282], [8.744, 4.534, 18.745], [3.615, 8.057, 14.43], [4.862, 7.582, 16.202], [6.284, 2.961, 15.381], [1.158, 0.833, 18.19], [8.627, 9.258, 16.544], [3.404, 2.659, 16.29]]}, "structure_after_r2SCAN": {"cell_angstrom": [10.5, 10.5, 29.0], "elements": "Si Si O O O O Si Si O Si Si Si O O Si O O O O O Si Si Si O Si Si O O Si Si O Si O O O O O Si Si O O O O O O O O O O O Si O Si O O O Si O O O Si O O O O O O O O Si Si O O O O O Hf Hf Hf O O O Hf O O O O O Hf O Hf O Hf O O O O Hf O O Hf O Hf Hf Hf O O Hf Hf O Hf O O O O O Hf O O O O O Hf Hf Hf O Hf O Hf O O O O O O Hf O O O O O Hf O Hf In Zr O Zr O O O O In O O Zr O In Zr O O In O O O O", "tags": "1110111010001000001010101001111100010000111001100100101001011110011001011121111112121222212121211222122211121122221211122121211222111122222211211111111111111111111111", "positions_angstrom": [[0.305, 0.304, 10.984], [8.211, 0.979, 9.131], [2.019, 5.753, 9.516], [2.651, 1.291, 7.147], [6.29, 5.697, 16.238], [0.54, 7.3, 13.54], [4.741, 9.249, 13.893], [8.625, 1.405, 6.037], [5.604, 6.605, 11.704], [2.862, 2.906, 7.077], [1.826, 6.92, 8.43], [10.411, 3.842, 5.988], [5.67, 9.06, 12.558], [6.499, 3.457, 7.311], [7.624, 4.631, 7.355], [4.256, 3.054, 6.156], [7.015, 5.874, 6.531], [8.949, 10.359, 5.615], [1.648, 7.371, 18.112], [7.37, 8.236, 5.489], [10.281, 8.735, 13.232], [3.783, 0.12, 7.184], [2.632, 4.302, 9.871], [3.461, 9.398, 6.153], [5.528, 8.139, 11.194], [7.291, 8.768, 8.695], [8.755, 1.414, 7.681], [7.671, 5.77, 13.267], [8.094, 2.458, 14.954], [7.891, 3.791, 10.098], [8.739, 8.287, 13.412], [3.747, 4.333, 12.565], [2.096, 7.242, 5.284], [6.136, 8.044, 7.805], [7.091, 1.838, 5.551], [10.605, 4.495, 12.525], [9.135, 4.276, 6.9], [0.604, 6.722, 5.771], [6.324, 7.329, 6.342], [3.176, 3.6, 8.536], [0.243, 1.692, 11.867], [0.03, 9.423, 11.797], [7.439, 2.263, 9.751], [7.843, 4.937, 8.918], [9.776, 2.42, 5.406], [6.846, 8.242, 10.205], [1.689, 8.313, 9.247], [1.421, 3.504, 6.571], [3.222, 7.095, 7.607], [9.427, 3.595, 10.478], [3.409, 7.758, 6.129], [8.639, 8.682, 7.736], [6.414, 5.361, 12.366], [4.869, 7.239, 5.62], [4.001, 8.554, 10.685], [10.0, 7.893, 5.506], [8.78, 8.806, 6.088], [1.856, 0.028, 10.445], [7.026, 10.352, 8.943], [6.924, 4.306, 11.264], [0.182, 3.305, 11.443], [3.091, 3.019, 13.144], [1.479, 3.399, 10.496], [5.224, 0.85, 6.96], [3.758, 9.966, 8.645], [8.169, 1.029, 14.267], [3.845, 4.364, 10.945], [0.204, 5.249, 5.151], [0.657, 6.54, 7.389], [2.828, 9.349, 9.811], [5.748, 2.313, 6.439], [9.544, 0.442, 9.93], [4.425, 2.189, 19.649], [6.908, 2.314, 20.042], [8.6, 2.213, 23.689], [4.151, 0.36, 17.933], [7.978, 5.703, 17.594], [5.558, 4.016, 19.57], [5.558, 7.502, 19.529], [4.167, 4.038, 18.02], [6.922, 9.151, 20.028], [3.351, 5.718, 23.682], [10.834, 7.529, 19.578], [11.042, 2.216, 23.632], [6.798, 7.67, 17.827], [8.602, 5.712, 23.684], [3.344, 9.217, 23.686], [10.996, 7.469, 21.675], [9.747, 7.465, 23.261], [4.153, 7.599, 17.833], [7.16, 9.213, 22.161], [1.716, 2.26, 19.979], [9.748, 0.462, 23.264], [1.362, 5.641, 19.958], [8.273, 3.96, 21.872], [5.881, 9.223, 15.139], [9.581, 0.521, 17.984], [4.494, 0.464, 23.262], [5.746, 0.463, 21.677], [8.275, 0.461, 21.875], [3.091, 2.146, 18.105], [5.747, 7.462, 21.675], [4.494, 7.466, 23.258], [4.497, 3.965, 23.263], [10.832, 0.504, 19.594], [9.698, 9.263, 19.753], [9.212, 7.088, 18.545], [1.911, 5.718, 22.155], [9.542, 5.51, 13.896], [4.259, 5.834, 19.676], [7.16, 5.712, 22.16], [8.274, 7.464, 21.873], [5.746, 3.964, 21.678], [10.998, 0.464, 21.676], [1.683, 9.239, 19.95], [11.043, 5.717, 23.629], [2.927, 5.766, 18.119], [7.02, 0.468, 18.163], [1.012, 1.752, 15.587], [3.024, 7.468, 21.867], [3.026, 0.468, 21.87], [4.393, 9.179, 19.78], [7.16, 2.21, 22.162], [8.215, 2.193, 18.417], [1.908, 9.218, 22.156], [1.95, 9.242, 16.376], [5.511, 0.404, 19.526], [11.038, 9.218, 23.631], [1.911, 2.216, 22.158], [3.349, 2.217, 23.687], [6.71, 3.751, 17.845], [8.812, 2.444, 16.465], [3.499, 5.721, 16.101], [6.847, 5.701, 19.881], [5.785, 9.213, 23.629], [9.748, 3.962, 23.259], [5.791, 2.213, 23.635], [5.793, 5.717, 23.635], [8.596, 9.214, 23.694], [3.025, 3.966, 21.872], [1.523, 3.873, 17.841], [10.881, 3.827, 19.577], [10.997, 3.962, 21.673], [2.866, 9.256, 18.204], [2.801, 1.602, 14.502], [5.235, 3.964, 16.128], [10.721, 9.844, 14.316], [2.246, 6.541, 14.512], [9.092, 3.539, 14.29], [5.24, 4.585, 13.246], [9.04, 5.565, 15.989], [3.809, 0.014, 13.825], [10.599, 3.623, 16.107], [2.891, 5.644, 12.992], [9.652, 2.167, 19.876], [8.264, 9.194, 18.292], [0.924, 5.183, 15.09], [7.855, 9.6, 14.645], [10.85, -0.107, 16.206], [9.24, 4.228, 18.481], [3.94, 7.894, 14.394], [5.242, 7.413, 16.07], [6.555, 2.909, 15.172], [1.638, 0.592, 18.05], [8.977, 9.208, 16.376], [3.744, 2.474, 16.162]]}, "run_times": ["melt and quench of 2 cells with the learned potential PET-MAD, 64 runs (166 atoms): 2,356 to 4,833 s each on 4 vCPUs (AMD EPYC, Intel Xeon).", "r²SCAN relaxation, 128 runs (166 atoms): 92 to 1,070 s each on 16 vCPUs (AMD EPYC, Intel Xeon).", "HSE06 single point, 4 runs (166 atoms): 469 to 972 s each on 16 vCPUs (AMD EPYC, Intel Xeon)."]}